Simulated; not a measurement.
{"material": "Pd₃In", "family": "compounds of solder joints and wire bonds", "design": {"compound": "Pd3In", "pad": "Pd", "solder": "In"}, "formula": "Pd3In", "started_from": "a structure of the plain compound from a list of calculated crystals, which a learned potential may have relaxed", "space_group_of_that_start": "I4/mmm", "method": "r²SCAN, at 0 K, with the cell and atoms relaxed and without spin–orbit coupling", "check_against_measurements": {"summary": "For plain compounds the change of volume passed its check against diffraction, where differences between two missed by 1.6 percentage points (root mean square, 106 crystals), or 2.1 for those of Fe and Co (19). Differences in the heat missed calorimetry's by 11 kJ for each mole of atoms on 44 crystals, and by 9 on 8 of Fe and Co. Young's modulus was compared with measurements on 15, one of them calculated in another structure, while Fe₃Al, tried later, gave no value. The energy above rivals is unchecked.", "properties": {"change of volume": {"bar": "met", "least_change_taken_as_resolved": "2.2 percentage points"}, "heat of reaction": {"bar": "missed, with an error in a change of 11 kJ for each mole of atoms, against a bar of 8 and 27 for predicting no change", "least_change_taken_as_resolved": "11.1 kJ/mol of atoms"}, "Young's modulus": {"bar": "missed, with an error in a ratio of a factor of 1.33, against a bar of 1.22 and 1.58 for predicting no change", "least_change_taken_as_resolved": "34%"}}}, "warnings": "The compound is in the lowest of the ordered structures that were tried, which isn't always the one that is known, and it may form only when hot or under pressure. Most measured compounds of Cu, Ni, Fe and Co give out more heat than is calculated, so a positive heat needn't mean that one doesn't form. The rivals are the elements and a list of binary compounds, calculated in the same way, with no solid solutions or ternary compounds. Phonons aren't tested.", "volume_change_on_forming_from_the_solid_elements_percent": -10.07, "heat_of_formation_kJ_per_mole_of_atoms": -49.42, "energy_above_its_rivals_kJ_per_mole_of_atoms": -7.73, "rivals_lowest_mixture_by_shares_of_the_atoms": {"Pd": 0.25, "Pd2In": 0.75}, "largest_move_of_an_atom_on_relaxing_angstrom": 0.01, "largest_strain_of_the_cells_shape_percent": 0.0, "passes_the_test_of_stability": true, "test_of_stability": "On relaxing, no atom moves by over 0.6 Å and the cell's shape strains by at most 12%. The crystal also lies at most 5 kJ for each mole of atoms above its rivals, or, if the compound without additives already lies above its own rivals, at most 5 kJ more than that.", "volume_cubic_angstrom_per_atom": 15.971, "density_g_per_cm3": 11.283, "structure_before_relaxing": {"cell_angstrom": [[-2.0608, 2.0608, 7.7402], [2.0608, -2.0608, 7.7402], [2.0608, 2.0608, -7.7402]], "symbols": ["In", "In", "Pd", "Pd", "Pd", "Pd", "Pd", "Pd"], "fractional_positions": [[0.87549, 0.87549, 0.0], [0.12451, 0.12451, 0.0], [0.5, -0.0, 0.5], [0.0, 0.5, 0.5], [0.25, 0.75, 0.5], [0.75, 0.25, 0.5], [0.62639, 0.62639, 0.0], [0.37361, 0.37361, 0.0]]}, "structure_after_relaxing": {"cell_angstrom": [[-2.0415, 2.0415, 7.664], [2.0415, -2.0415, 7.664], [2.0415, 2.0415, -7.664]], "symbols": ["In", "In", "Pd", "Pd", "Pd", "Pd", "Pd", "Pd"], "fractional_positions": [[0.87497, 0.87497, 0.0], [0.12503, 0.12503, 0.0], [0.5, 0.0, 0.5], [0.0, 0.5, 0.5], [0.25, 0.75, 0.5], [0.75, 0.25, 0.5], [0.62605, 0.62605, 0.0], [0.37395, 0.37395, 0.0]]}, "hill_moduli_GPa": {"young": 140.9, "bulk": 161.3, "shear": 52.0}, "elastic_constants_in_the_relaxed_structures_axes_GPa": [[211.0, 122.6, 147.5, 0.0, 0.0, 0.0], [122.6, 211.0, 147.5, 0.0, 0.0, 0.0], [147.5, 147.5, 195.1, -0.0, 0.0, 0.0], [0.0, 0.0, -0.0, 82.9, -0.0, 0.0], [0.0, 0.0, 0.0, -0.0, 82.9, -0.0], [0.0, 0.0, 0.0, 0.0, -0.0, 58.0]], "elasticity": "Voigt order xx, yy, zz, yz, xz, xy, with engineering shears, from stresses under strains of about 1% with the atoms relaxed. The moduli are Hill's means for random grains.", "run_times": ["r²SCAN relaxation of the cell, 2 runs (8 atoms): 35 to 64 s each on 16 vCPUs (AMD EPYC, Intel Xeon).", "r²SCAN relaxation in a strained cell, 2 runs (8 atoms): 80 to 113 s each on 60 vCPUs (AMD EPYC).", "r²SCAN relaxation in a strained cell, 4 runs (8 atoms): 67 to 148 s each on 16 vCPUs (AMD EPYC, Intel Xeon).", "r²SCAN bands in the DFT code (8 atoms): 68 s on 16 vCPUs (Intel Xeon)."]}